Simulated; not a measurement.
{"material": "amorphous Si₄O₅N₂", "defect": "interstitial F", "method": "These results are calculated by density functional theory, in the hybrid HSE06 unless a key names another functional. The film is modelled by 6 periodic cells, with no surface, which were chosen from 32 for a low energy, a wide gap and few dangling bonds. First learned NEP potentials quenched them from the melt at about 4 K/ps and a chosen density, with springs against gas molecules, and the learned PET-MAD-S 1.6 annealed those. r²SCAN then aged each by keeping whichever of over 100 local disturbances lowered it, and r²SCAN+rVV10 relaxed it to zero stress. Plain r²SCAN then relaxed its atoms once more. Each site is a random hollow of a cell. The film only relaxes about the defect, and isn't melted or annealed with it, so an impurity that was there during growth may be bonded otherwise. The search can move the defect by a bond or more, and to another place at each charge. Our plane-wave PAW DFT code relaxed each charge at fixed volume and spin, first in r²SCAN (500 eV) from distorted starts and from the neighbouring charges' structures, and then in HSE06 (450 eV) from the best of those, at the k-point (¼, ¼, ¼), with Γ too for the band edges. Spin–orbit coupling and zero-point motion are left out. Charged cells have Kumagai and Oba's correction, and vertical levels that of Gake et al., both in our own code, with the film's dielectric constants from perturbation theory in r²SCAN, at Γ in one to three of its cells.", "known_error": "In our tests, mostly on vacancies, H and main-group guests in oxides and nitrides, a site's thermodynamic level in HSE06 moved by 0.05 eV in VASP at the same structures (root mean square), by 0.2 in a cell four times as large, and by 0.2 with 60% more starts, which moved a mean of six sites by 0.1. Most hardly moved, and a few by 1 eV or more. Those starts moved HSE06's vertical levels by 0.4 eV, and formation energies in both HSE06 and r²SCAN by 0.2, apart from two sites in Si₃N₄. Where we compared them, HSE06's gaps of such cells lay from about 1.5 eV under measured ones (SiO₂ and AlN) to about 1 over (Nb₂O₅), so whether a level near an edge is in a real film's gap isn't settled.", "check_against_measurements": "We found no measured level of an identified defect in an amorphous nitride. In HSE06, eleven vertical levels in amorphous oxides were 0.9 eV from measured absorption, photoemission and detrapping energies (root mean square), which misses our bar of 0.6, though an absorption also has the attraction that these leave out. The error in a change was 1.2 eV, against 2.1 for predicting none. HSE06's thermodynamic levels in two silicate glasses failed against redox potentials in melts: under 80% of pairs were in order, and changes were worse than predicting none. A melt compensates each charge and these cells don't, and the errors follow the defect's charge, by about 1 eV for each unit.", "warnings": ["Some of these results are doubtful; see the notes after them."], "definitions": "A level is the Fermi level at which two relaxed charges are equal in energy, whatever barrier lies between them. A vertical level keeps the atoms of its first charge, and has no attraction between electron and hole. Each method's edges are its own highest filled and lowest empty levels of the same cell with nothing added. They can be tail states, and they and the film's own traps can lie on the miscoordinated atoms that a fast quench leaves. U is the level at which a charge gains an electron less that at which it loses one. It is given only at sites where every carrier is on or beside the defect, so its mean needn't be the difference of the mean levels. A carrier counts as spread if under about half of it lies in a sphere of 15 atoms' volume. So small a cell can't hold a shallow, hydrogen-like state. A state with no unpaired electron is spin-restricted. Each method has its own state of each charge, which is the lowest that it found, except that one with a spread carrier has to be 0.7 eV lower to count, and one with a carrier trapped elsewhere 0.5 eV. Charges that weren't tried can be lower, as the film itself can trap further carriers. A bond is any contact within 0.45 Å of the covalent radii's sum that no third atom bridges at over 80°. Formation energies have the Fermi level at the method's own valence edge, and exchange atoms with F₂ molecules. They leave out what the glass itself gained, where undoing the defect shows a gain. An atom's spin or share is that in its Voronoi cell.", "charges_tried": ["0", "−1"], "site": "2 of 6", "place_angstrom": [1.46, 6.61, 8.79], "the_host_cells_atoms_by_number_of_bonds_in_r2scan": {"N": {"3": 20}, "O": {"2": 50}, "Si": {"4": 40}}, "structure_before_relaxing_made_from_the_r2scan_host": {"lattice_angstrom": [[11.634, -0.256, 0.171], [-0.246, 10.845, -0.217], [0.17, -0.221, 11.274]], "positions_angstrom": {"N1": [8.32, 10.47, 7.7], "N2": [6.98, 2.44, 10.48], "N3": [9.08, 9.71, 2.35], "N4": [3.96, 1.21, 9.97], "N5": [8.33, 8.08, 0.65], "N6": [2.62, 1.89, 1.25], "N7": [1.81, 10.09, 5.14], "N8": [1.41, 1.36, 3.61], "N9": [5.89, -0.08, 9.21], "N10": [10.74, 10.32, 4.77], "N11": [5.42, 3.19, 5.36], "N12": [10.48, 3.26, 8.0], "N13": [1.07, 9.55, 2.85], "N14": [8.21, -0.28, 4.99], "N15": [11.22, 9.08, 0.45], "N16": [10.86, 7.43, 2.22], "N17": [5.6, 4.95, 9.58], "N18": [10.18, 1.37, 3.58], "N19": [5.34, 3.08, 8.09], "N20": [-0.11, 7.8, 4.72], "O21": [5.24, 10.31, 4.9], "O22": [11.15, 0.43, 7.83], "O23": [4.52, 2.61, 2.85], "O24": [7.87, 3.74, 8.15], "O25": [1.38, 0.36, 10.49], "O26": [5.9, 7.86, 4.61], "O27": [11.75, 2.07, 5.91], "O28": [9.12, 4.36, 5.88], "O29": [1.71, 5.86, 5.17], "O30": [5.25, 1.02, 0.85], "O31": [6.88, 5.55, 5.53], "O32": [10.81, 0.75, 0.96], "O33": [8.95, 2.41, 1.3], "O34": [11.31, 6.09, 7.1], "O35": [4.63, 5.37, 6.89], "O36": [10.32, 8.5, 7.99], "O37": [0.43, 4.8, 9.52], "O38": [9.09, 1.88, 6.39], "O39": [10.16, 10.27, 9.82], "O40": [7.41, 8.49, 9.22], "O41": [11.44, 5.17, 3.67], "O42": [3.54, 6.33, 0.11], "O43": [1.93, 2.99, 10.53], "O44": [6.6, 1.35, 3.65], "O45": [4.68, 5.6, 4.21], "O46": [3.8, 8.44, 5.98], "O47": [1.3, 2.67, 8.06], "O48": [5.39, 4.92, 1.01], "O49": [9.62, 3.59, 10.44], "O50": [6.78, 3.88, 3.09], "O51": [9.83, 5.87, 9.06], "O52": [6.67, 6.44, 2.63], "O53": [2.02, 3.88, 3.31], "O54": [6.73, 1.18, 6.71], "O55": [2.93, 9.96, 7.92], "O56": [6.09, 7.11, 11.06], "O57": [4.26, 7.54, 2.4], "O58": [2.06, 6.27, 2.49], "O59": [3.76, 0.11, 2.95], "O60": [8.78, 6.82, 6.79], "O61": [7.9, 4.72, 0.89], "O62": [6.95, 9.66, 11.48], "O63": [6.14, 9.01, 7.02], "O64": [4.24, 1.04, 7.07], "O65": [9.13, 6.36, 4.19], "O66": [6.45, 9.67, 2.68], "O67": [0.09, 3.08, 1.82], "O68": [2.95, 4.62, 8.71], "O69": [2.01, 8.18, 0.84], "O70": [1.51, 8.06, 6.86], "Si71": [2.51, 9.27, 6.49], "Si72": [5.29, 8.89, 5.67], "Si73": [1.54, 2.6, 2.43], "Si74": [11.56, 1.11, 4.63], "Si75": [6.72, -0.16, 4.16], "Si76": [0.34, 9.4, 4.43], "Si77": [10.49, 4.37, 9.31], "Si78": [3.0, 7.06, 1.46], "Si79": [7.26, 8.17, 10.78], "Si80": [9.61, -0.23, 3.99], "Si81": [10.37, 1.9, 1.97], "Si82": [0.77, 6.97, 5.93], "Si83": [4.51, 4.57, 8.3], "Si84": [0.61, 8.67, 1.5], "Si85": [8.27, 3.31, 0.14], "Si86": [5.83, 2.75, 3.75], "Si87": [5.39, 4.93, 5.53], "Si88": [6.72, 4.99, 1.93], "Si89": [8.46, 5.8, 5.57], "Si90": [2.5, 1.51, 10.84], "Si91": [2.34, -0.09, 3.72], "Si92": [1.65, 3.8, 9.18], "Si93": [5.25, 5.72, 11.05], "Si94": [8.2, 0.55, 6.51], "Si95": [1.43, 5.33, 3.64], "Si96": [11.58, -0.48, 11.16], "Si97": [4.25, 0.28, 8.54], "Si98": [6.59, 3.53, 9.15], "Si99": [11.54, 2.0, 7.51], "Si100": [5.68, 1.1, 10.53], "Si101": [7.59, 9.44, 1.58], "Si102": [9.94, 10.1, 8.23], "Si103": [10.06, 6.89, 7.78], "Si104": [6.86, 9.72, 8.29], "Si105": [9.06, 3.33, 7.1], "Si106": [5.33, 6.9, 3.45], "Si107": [5.42, 2.12, 6.72], "Si108": [4.08, 1.36, 1.93], "Si109": [10.67, 6.61, 3.7], "Si110": [9.84, 8.48, 1.32], "F111": [1.46, 6.61, 8.79]}}, "gap_in_hse06_ev": 5.33, "gap_in_r2scan_ev": 4.35, "levels": [{"charges": "0/−1", "above_valence_edge_in_hse06_ev": 0.84, "below_conduction_edge_in_hse06_ev": 4.48, "above_valence_edge_in_r2scan_ev": 0.31, "notes_on_hse06": ["Here the spin changes on the atoms beside the F, and hardly on the F itself."]}], "vertical_levels": [{"from_charge": "0", "to_charge": "−1", "above_valence_edge_in_hse06_ev": 2.45, "below_conduction_edge_in_hse06_ev": 2.87}], "states_in_hse06": [{"charge": "0", "unpaired_electrons": 1, "carriers": "on or beside the defect", "lowest_of_the_charges_tried_at_fermi_levels": "below 0.84 eV", "formation_energy_in_hse06_ev": -0.6, "formation_energy_in_r2scan_ev": -0.95, "bonds_of_the_added_F": "Si at 1.65 Å", "atoms_with_most_spin": [{"atom": "N15", "spin": 0.72, "from_the_added_atom_angstrom": 2.3, "bonds": "Si at 1.76, Si at 1.78, Si at 1.80 Å"}, {"atom": "O32", "spin": 0.11, "from_the_added_atom_angstrom": 3.3, "bonds": "Si at 1.60, Si at 1.71 Å"}], "unpaired_electrons_tried_in_either_method": [1], "starts": {"HSE06": 1, "r²SCAN": 22}, "largest_force_ev_per_angstrom": 0.023, "relaxed_positions_of_atoms_that_moved_over_0.15_angstrom": {"O25": [1.32, 0.72, 10.41], "O32": [10.96, 0.49, 0.96], "O33": [9.05, 2.22, 1.13], "O43": [2.17, 3.21, 10.51], "O61": [7.96, 4.59, 0.97], "O68": [2.93, 4.73, 8.56], "Si81": [10.45, 1.71, 1.85], "Si90": [2.55, 1.67, 10.81], "Si96": [11.72, -0.59, 10.88], "F111": [0.54, 9.39, 9.49]}}, {"charge": "−1", "unpaired_electrons": 0, "lowest_of_the_charges_tried_at_fermi_levels": "above 0.84 eV", "formation_energy_in_hse06_ev": 0.24, "formation_energy_in_r2scan_ev": -0.64, "correction_included_in_hse06_ev": 0.3, "bonds_of_the_added_F": "Si at 1.64 Å", "unpaired_electrons_tried_in_either_method": [0], "starts": {"HSE06": 1, "r²SCAN": 14}, "largest_force_ev_per_angstrom": 0.005, "relaxed_positions_of_atoms_that_moved_over_0.15_angstrom": {"O24": [7.83, 3.59, 8.14], "O32": [10.66, 0.76, 0.79], "O36": [10.31, 8.62, 7.53], "O39": [10.25, 10.15, 9.69], "O49": [9.63, 3.4, 10.46], "O51": [9.61, 5.55, 8.93], "O60": [8.82, 6.82, 6.98], "Si89": [8.51, 5.88, 5.74], "Si102": [9.99, 10.08, 8.09], "Si103": [10.17, 6.94, 8.03], "F111": [-0.76, 7.66, 9.26]}}], "notes_on_the_results": {"warnings": ["HSE06 often shares a hole between two O in silica, as at five of our six sites of Al there, where spin resonance finds it on one."]}}